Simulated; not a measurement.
{"formula": "GeO2", "space_group": "Ima2", "property": "refractive index and optical absorption", "method": {"name": "r²SCAN by independent particles, moved to HSE06's gap, without excitons, local fields, phonons or spin–orbit coupling", "program": "dft", "known_error": "In our tests on 54 crystals with direct gaps over 1.2 eV, it missed the refractive index measured below the gap by 3% on average, while Abbe numbers were about a quarter too high, and absorption near the edge was often only half the measured."}, "notes": ["The remaining notes are on the crystal's structure and ground state.", "The gap in r²SCAN is typically 20 to 30% too narrow, by our tests."], "values": {"refractive_index_at_long_wavelengths": 1.51, "electronic_permittivity": 2.28, "refractive_index_at_589_nm": 1.52, "refractive_index_at_589_nm_by_polarisation": {"along a": 1.51, "along b": 1.53, "along c": 1.53}, "birefringence_at_long_wavelengths": 0.015, "birefringence_at_589_nm": 0.016, "abbe_number": 50, "onset_of_direct_absorption_at_1_per_μm_eV": 6.2, "onset_above_band_gap_eV": 0.55, "onset_of_direct_absorption_at_10_per_μm_eV": 6.53, "direct_absorption_at_589_nm_per_μm": 0, "efficiency_of_an_ideal_solar_cell_0.5_μm_thick_by_direct_absorption_percent": 0.0}, "measured": ["Measured on GeO2 (P42/mnm): electronic permittivity 4.4 (along c).", "Measured on GeO2 (P42/mnm): electronic permittivity 4.1 (in the basal plane).", "Measured on GeO2 (amorphous): refractive index 1.608 (at 589 nm, 293 K).", "Measured on GeO2 (P3221): refractive index 1.695 (single crystal, at 589 nm, in the basal plane, polarizing microscope).", "Measured on GeO2 (α-quartz type, P3121): refractive index 1.735 (along c).", "Measured on GeO2 (quartz, P3121): refractive index 1.735.", "Measured on GeO2 (α-quartz type, P3121): refractive index 1.695 (in the basal plane).", "Measured on GeO2 (P3121): refractive index 1.735 (at 589 nm, along c, polarizing microscope).", "Measured on GeO2 (amorphous): refractive index 1.6.", "Measured on GeO2 (quartz type, P3121): refractive index 1.724 (single crystal, at 589 nm, along c).", "Measured on GeO2 (hexagonal, P3121): size of the birefringence 0.04."], "structure": {"cell": {"a": 10.893, "b": 8.327, "c": 5.086}, "sites": [["Ge", "8c", 0.105, 0.139, 0], ["O", "4a", 0, 0, 0.1136], ["O", "4b", 0.25, 0.0585, 0.0655], ["O", "8c", 0.0853, 0.1785, 0.6659]], "relaxed_in": "r²SCAN", "starting_structure": "a calculated one from the Alexandria database"}, "ground_state": {"method": "r²SCAN", "program": "dft", "energy_above_hull_meV_per_atom": 96, "magnetic_order": "none"}, "notes_on_the_results": {"notes": ["Every transition is moved up by 1.21 eV, which makes the least direct gap 5.83 eV, as in HSE06. The band gap in HSE06 is 5.65 eV, and without phonons nothing is absorbed between the two.", "The transition across r²SCAN's least direct gap, at Γ, is weak: its Kane energy 2|p|²/m is 0.12 eV, as a mean over polarisations (0.01 along a, 0.35 along b and 0.00 along c). That is summed over the 2 transitions within about 0.03 eV of the lowest. The first transition at that point whose mean Kane energy is 1 eV or more lies 0.35 eV higher.", "Direct absorption that is under 1 per μm, but can still matter in a thick piece, begins at the least direct gap of 5.83 eV.", "Some polarisation reaches 1 per μm at 6.17 eV, and at 6.33 eV all of them do, a spread of 0.16 eV. By axis, it is first reached at 6.33 eV along a, 6.25 eV along b and 6.17 eV along c.", "Up to 13 eV, the mean ε₂, smoothed by 0.1 eV, has a peak of 1.5 at 8.0 eV.", "The onsets share the error of HSE06's gap. In our tests on crystals other than halides to which it gave 4 to 6 eV, HSE06 missed 14 measured band gaps by 0.4 eV on average, nearly always too narrow, and 28 edges of absorption by as much, either way.", "The remaining notes are on the crystal's structure and ground state.", "The crystal lies 96 meV per atom above another structure of this formula, one from the Materials Project in space group P4_2/mnm."]}, "run_times": {"this_property": ["HSE06 single point (12 atoms, 32 k-points): 15 s on 16 vCPUs (AMD EPYC).", "r²SCAN single point with independent-particle optics (12 atoms, 80 k-points, 20-point k-mesh for the optics, 98 bands, k·p interpolation between the k-points): 36 s on 4 vCPUs (AMD EPYC).", "r²SCAN single point with independent-particle optics (12 atoms, 80 k-points, 1 k-point for the optics, 27 empty bands): 17 s on 4 vCPUs (AMD EPYC).", "Together these used 7.5 vCPU-minutes."]}}